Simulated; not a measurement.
{"formula": "ScTi5Zn6", "space_group": "C2/m", "property": "relaxed structure and formation energy", "method": {"name": "r²SCAN", "program": "dft", "known_error": "On alloys and other crystals with few anions or none in our tests, it missed measured formation enthalpies by 0.05 eV per atom and volumes by 1.5% on average. Its competing phases and elements may have used any of our builds. Put on one zero, their energies agreed within 0.13 meV per atom in nine of ten, but about one magnetic run in fifty ended in another state."}, "notes": ["A learned potential took the relaxation's first steps, and DFT finished it. No distortion of lower symmetry was looked for, except any that an order of spins or orbitals brings, so the crystal may be unstable against one.", "The hull is built from a list of measured and predicted phases of these elements, in the same method. Most of those were relaxed by a learned potential and then loosely by DFT, which in a few left the potential's cell as it was.", "In our tests the cohesive energies of 22 transition metals missed by 0.4 eV per atom on average, and a compound carries its elements' errors in proportion.", "The states at the Fermi level are averaged over about 0.1 eV.", "A label such as Ti1 counts that element's sites, in the structure's order.", "The formation energy is relative to hcp Sc (ferromagnetic in r²SCAN, unlike the real metal; the moments lower that metal by about 40 meV per Sc atom), ω-Ti (lower in r²SCAN than its usual form) and hcp Zn.", "Our list of phases has no other structure of this formula, so none was compared.", "r²SCAN can give a metal moments that are too large, or that the real one lacks, and can choose the wrong order."], "values": {"formation_energy_eV_per_atom": -0.253, "energy_above_hull_meV_per_atom": 34, "cohesive_energy_eV_per_atom": 3.28, "band_gap_eV": 0.0, "states_at_fermi_level_per_eV_per_atom": 0.32, "unenhanced_sommerfeld_coefficient_mJ_per_K2_per_mol_of_atoms": 0.76, "density_g_per_cm3": 5.89, "volume_Å3_per_atom": 15.9, "magnetic_order": "antiferromagnetic", "kind_of_order_is_decided_in_this_method": true, "net_moment_μB_per_formula_unit": 0.0, "dimensions_of_bonding": 3, "is_polar": false, "nearest_neighbours_Å": {"Ti–Zn": 2.72, "Sc–Zn": 2.8}, "neighbours": {"Sc": "8 Zn at 2.80 Å and 6 Ti (2 at 3.01, 2 at 3.15 and 2 at 3.37 Å)", "Ti1": "8 Zn (4 at 2.73 and 4 at 2.76 Å), 2 Sc at 3.01 Å and 4 Ti (2 at 3.15 and 2 at 3.39 Å)", "Ti2": "8 Zn at 2.72 to 2.82 Å, 3 Ti (1 at 2.87 and 2 at 3.01 Å) and 2 Sc at 3.15 and 3.37 Å", "Ti3": "8 Zn at 2.72 to 2.77 Å and 5 Ti at 2.87 to 3.39 Å", "Zn1": "6 Ti (4 at 2.73 and 2 at 2.78 Å), 2 Sc at 2.80 Å and 4 Zn (1 at 2.89, 1 at 3.13 and 2 at 3.15 Å)", "Zn2": "7 Ti at 2.72 to 2.82 Å, 4 Zn at 2.78 to 3.15 Å and 1 Sc at 2.80 Å"}, "lowest_mixture_of_other_formulas": [{"formula": "TiZn", "space_group": "P4/mmm", "share_of_atoms": 0.833, "formation_energy_eV_per_atom": -0.263, "structure_is_by_analogy": true}, {"formula": "ScZn", "space_group": "Pm-3m", "share_of_atoms": 0.167, "formation_energy_eV_per_atom": -0.407, "structure_is_from": "the Materials Project"}], "energy_above_that_mixture_meV_per_atom": 34}, "structure": {"cell": {"a": 14.316, "b": 6.024, "c": 4.633, "beta": 107.27}, "sites": [["Sc", "2a", 0, 0, 0], ["Ti", "2b", 0, 0.5, 0], ["Ti", "4i", 0.1675, 0, 0.6202], ["Ti", "4i", 0.331, 0, 0.3816], ["Zn", "4h", 0, 0.2599, 0.5], ["Zn", "8j", 0.1704, 0.2551, 0.1137]], "relaxed_in": "r²SCAN", "before_relaxation": {"source": "a calculated one from the Alexandria database", "space_group": "Immm", "cell": {"a": 4.485, "b": 6.37, "c": 13.467}, "sites": [["Sc", "2a", 0, 0, 0], ["Ti", "2d", 0.5, 0, 0.5], ["Ti", "4i", 0, 0, 0.3327], ["Ti", "4j", 0.5, 0, 0.166], ["Zn", "4h", 0, 0.241, 0.5], ["Zn", "8l", 0, 0.2545, 0.1693]]}}, "notes_on_the_results": {"notes": ["The crystal's relaxation began in space group Immm with 12 atoms in the primitive cell, and didn't keep that symmetry."]}, "run_times": {"relaxation_and_ground_state": ["The learned potential PET-MAD, first guess at the structure, which DFT may not use (12 atoms): 11 s on 4 vCPUs (AMD EPYC).", "r²SCAN single point (12 atoms, 48 k-points, spin-polarised): 3.5 min on 4 vCPUs (AMD EPYC).", "r²SCAN relaxation, 3 runs (spin-polarised): from 21 s (12 atoms, 192 k-points, 5 steps) to 88 s (24 atoms, 120 k-points, 10 steps) on 16 vCPUs (AMD EPYC), summing to 2.8 min.", "r²SCAN single point (12 atoms, 240 k-points, light settings): 13 s on 4 vCPUs (AMD EPYC).", "r²SCAN single point, 25 runs (spin-polarised): from 9 s (12 atoms, 240 k-points, light settings) to 52 s (24 atoms, 144 k-points, light settings) on 16 vCPUs (AMD EPYC), summing to 9.9 min.", "r²SCAN single point with band energies (24 atoms, 240 k-points, bands at 178 k-points, spin-polarised): 2.0 min on 16 vCPUs (AMD EPYC).", "Together these used 4.2 vCPU-hours."]}}